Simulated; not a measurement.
{"step": "MoF6* + SiCl3* → MoF5* + SiCl3F*", "face": "tetragonal MoSi₂(112)", "about": "Part of a network of reactions for the thermal atomic layer deposition of MoSi2 on itself. The slab was cut from the crystal at rev-vdW-DF2's lattice (a = 3.215, c = 7.867 Å), and is 8.3 Å thick, with its lowest 57% of atoms held and Si outermost. In rev-vdW-DF2 it had the lowest surface energy of 19 endings of 9 low-index faces that aren't polar, each in its smallest cell, at chemical potentials midway between those of the film's equilibria with its two neighbouring solids. In rev-vdW-DF2's tests of this slab with Cl, CO and an adatom, a finer k-mesh than the energies' moved an energy of adsorption by up to 0.02 eV (1.8%), a wider cell (where the site was the same) by 0.03 eV (2.3%), and more held layers by 0.09 eV (7.4%), where the percentages are of those energies' mean size. Its outer atoms shift off their symmetric places, in patterns that lie within 0.02 eV a cell of one another. The film is taken to be this form of the crystal, though it may grow in another, or be amorphous.", "method": "Plane-wave PAW DFT in our DFT code. rev-vdW-DF2 made the structures and vibrations, from starts that learned potentials proposed, and r²SCAN+rVV10, optB88-vdW and RPBE are single points on those structures. optB88-vdW is close kin to rev-vdW-DF2, so their agreement shows little, and RPBE has no dispersion, so it binds large fragments too weakly. A star marks what is adsorbed. Each fragment is alone in its cell on a clean face, where a film that grows is crowded and rough. Energies are electronic, with no zero-point energy unless they say so. The slab is Mo32Si80, with its lowest 64 atoms held, in a cell of 1.65 nm² by 25 Å, with a dipole correction. Its k-mesh is 2×2 shifted for structures and 2×2 shifted for energies, which are extrapolated from a Gaussian smearing of 0.2 eV. Each energy had a search for lower electronic states. rev-vdW-DF2's also tested for a magnet, and the other methods have spin only where it found one. Wavenumbers are with the slab held still, so by the reduced mass the stretch of a bond to one of its atoms is too low, by up to about half where that atom is much the lighter. Reactants and products are each at their lowest found, and apart, from runs that aren't among those timed here. For a metal complex that any cycle doses, a whole silane, H2, O2, O3 and N2O, that is only among the forms in which it lands from the gas. Atoms count as bonded within 1.22 times the sum of their covalent radii plus 0.1 Å, and hollows of different stacking aren't told apart.", "search": "The learned potential PET-MAD began 18 scans and 40 guesses with the bonds half made, and refined the lowest. Another learned potential climbed from 32 copies of the lowest tops. DFT tried 2 of the lowest paths, and a lower one may exist. Moves between sites and conformers are taken to be faster than the step. One calculator jumped between all these structures, which is the likely cause of any warning on its trajectory's energy.", "known_errors": ["Against 15 barriers of small molecules on Ru, Rh, Ir and NiAl, derived from measurements (three are those of functionals that match molecular beams, one of them RPBE), the mean absolute error was 0.41 eV (46% of the mean size) in rev-vdW-DF2, 0.50 (55%) in r²SCAN+rVV10, 0.35 (39%) in optB88-vdW and 0.16 (18%) in RPBE. On average rev-vdW-DF2 put the 7 from the gas 0.56 eV (77%) too low, the 5 splittings on the surface 0.29 eV (31%) too low and the 3 recombinations 0.28 eV (22%) too high. In rev-vdW-DF2, 29 differences between them of over 0.2 eV (0.87 on average) were 58% off, and 86% had the right sign. So rev-vdW-DF2 missed our pass mark (0.2 eV and 25%, with differences under 50% off and 85% right in sign). RPBE met it. Trends between faces are barely tested. No measured case had a halogen, a precursor or a large ligand, or was on Mo or a silicide.", "In all 26 whole reactions that were checked against tabulated enthalpies (of metal halides, carbonyls and RuO₄), all four methods put the way from the gaseous precursor to the film too far uphill, by a mean 1.6 to 1.9 eV a molecule (47% to 57% of the mean size). Their spread doesn't show this error, and how it's shared among the steps is unknown.", "A random 162 steps were searched again on PET-MAD alone, about three times as hard and from another seed. In rev-vdW-DF2 its top was over 0.1 eV lower (about 14% of a typical barrier) in 24, and that much higher in 11. Only 10 of the lower ones were converged saddles that lead to the products, and those were at most 0.5 eV lower.", "As a test of the program alone, VASP made r²SCAN+rVV10 single points on the same structures for 1099 steps of smaller fragments without spin. Its barriers differed from our DFT code's by a mean 0.004 eV (0.6% of their mean size), and by at most 0.03."], "outcome": "On the lowest proposed path DFT couldn't converge this step's saddle, so the barrier is only an estimate, which may be too high or too low. The top is no stationary point: DFT relaxed it with its reacting coordinates held where PET-MAD's path was highest, and with springs on any other bond within the adsorbate that was about to part. ", "reaction_energy_eV": {"rev-vdW-DF2": 0.02, "r²SCAN+rVV10": -0.15, "optB88-vdW": 0.07, "RPBE": 0.28, "range": "0.43 eV, 331% of their mean size (0.22 eV without RPBE)", "signs": "differ"}, "in_rev-vdW-DF2": {"apart": {"MoF6*": "F to 1 Si (×2)", "SiCl3*": "Si to 1 Si", "MoF5*": "Mo to 1 Mo and 2 Si; F to 1 Si (×3)", "SiCl3F*": "no bond to the slab"}, "at_the_top": {"bonds_to_the_slab_Å": {"F3–Si(s)": [1.83], "F6–Si(s)": [1.73], "F7–Si(s)": [1.68], "Cl8–Si(s)": [2.27], "Si9–Mo(s)": [2.5], "Si9–Si(s)": [2.85, 2.88]}, "own_bonds_Å": {"Mo1–F2": 1.86, "Mo1–F3": 2.12, "Mo1–F4": 1.86, "Mo1–F5": 1.86, "Mo1–F6": 2.23, "Mo1–F7": 2.36, "Cl8–Si9": 2.36, "Si9–Cl10": 2.08, "Si9–Cl11": 2.08}, "bader_charge_e": -2.45, "bader_charges_e": {"Mo1": 2.27, "F2": -0.59, "F3": -0.82, "F4": -0.56, "F5": -0.56, "F6": -0.86, "F7": -0.86, "Cl8": -0.69, "Si9": 1.65, "Cl10": -0.71, "Cl11": -0.71}, "work_function_eV": {"clean": 4.59, "with_it": 5.32}, "d_band_centre_of_the_bonded_atoms_when_clean_eV": -0.28, "moment_of_the_cell_μB": 1.73, "largest_move_of_a_slab_atom_Å": 0.29}}, "notes": ["MoF6* is taken as it lands from the gas, with no full bond from its Mo to the slab. A form with one may be much lower, and may be the one in which it lands on another face.", "SiCl3F* is taken as it lands from the gas, with no full bond from its Si to the slab. A form with one may be much lower, and may be the one in which it lands on another face.", "Whatever has over nine atoms other than H is in a wider cell than the rest. Each energy is taken against its own cell's clean slab.", "Another path has a saddle in rev-vdW-DF2, at +1.50 eV from this top.", "Past the top further bonds part, to give MoF3* + SiCl2F* + Cl* + 2 F*, so the path doesn't end at the equation's products, and any backward rate follows only from detailed balance."], "run_times": ["a search for a fragment's poses with the learned potential PET-MAD (119 atoms): 988 s on 16 vCPUs (AMD EPYC).", "a search for a step's saddles with the learned potential PET-MAD (123 atoms): 2,516 s on 16 vCPUs (AMD EPYC).", "rev-vdW-DF2 search for a saddle and its ends in our DFT code, with the learned potential PET-MAD choosing the steps, 2 runs (123 atoms): 2,845 to 13,850 s each on 16 vCPUs (AMD EPYC).", "rev-vdW-DF2 relaxation of a slab in our DFT code (112 atoms): 64 s on 16 vCPUs (AMD EPYC).", "rev-vdW-DF2 single point on a slab in our DFT code, with a search for lower electronic states, 3 runs (112 to 123 atoms): 43 to 278 s each on 16 vCPUs (AMD EPYC).", "r²SCAN+rVV10 single point on a slab in our DFT code, with a search for lower electronic states, 2 runs (112 to 123 atoms): 109 to 338 s each on 16 vCPUs (AMD EPYC).", "optB88-vdW single point on a slab in our DFT code, with a search for lower electronic states, 2 runs (112 to 123 atoms): 40 to 276 s each on 16 vCPUs (AMD EPYC).", "RPBE single point on a slab in our DFT code, with a search for lower electronic states, 2 runs (112 to 123 atoms): 31 to 160 s each on 16 vCPUs (AMD EPYC).", "searches for saddles and their ends with a learned potential, and not DFT (123 atoms): 35 s on one shared H100.", "rev-vdW-DF2 force constants of an adsorbate by finite differences in our DFT code, 2 runs (123 atoms): 1,096 to 1,229 s each on 16 vCPUs (AMD EPYC)."]}